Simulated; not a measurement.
{"subject": "Segregation of F as an interstitial to the Σ5 (310)[001] symmetric tilt boundary of IrAl (CsCl type)", "series": ["Guests as interstitials at the Σ5 (310)[001] symmetric tilt boundary of IrAl (CsCl type), in which the guest changes", "F as an interstitial at the grain boundaries of IrAl (CsCl type), in which the boundary changes"], "method": "Plane-wave PAW r²SCAN, at a cutoff of 570 eV, with no spin–orbit coupling, zero-point energy or entropy. The periodic cell has 156 sites and one guest for every 0.85 nm² of the boundary, 9.0 Å from its images. Its size is fixed, and its second boundary, whose atoms are held, is 12.8 Å away. The learned potential PET-MAD proposed forms at the boundary from 66 starts. r²SCAN relaxed 7 of those forms, mostly the likeliest to be lowest. The perfect crystal, in a cell of 128 sites, was searched likewise. Throughout, the perfect crystal included, the guest is an added atom. It may prefer another sort of site, which isn't compared here. A guest beside a vacancy wasn't tried, and a large one may lie lower there. Relaxations ran to 0.015 eV/Å, looser than the program's default, on 4 k-points with a Gaussian smearing of 0.25 eV. Each energy is a single point on 26 k-points, at a smearing of 0.15 eV, with a search for lower electronic states, extrapolated to no smearing. In those the program solves a few k-points and interpolates to the rest, which isn't its default, and the search's trials take a coarser mesh. The other cells' meshes are about as dense. The other methods are such single points on r²SCAN's lowest structures, scaled to their own volume of IrAl: PBEsol (510 eV, lengths × 0.9984) and RPBE (510 eV, lengths × 1.0128). Neighbours are an element's atoms up to 1.25 times as far as its nearest. A segregation energy is a form's energy less that of the guest's lowest form in the perfect crystal, so a negative one means that the boundary binds it. The perfect crystal's lowest form was also relaxed in r²SCAN in a cell of 432 sites. That changes its lowest energy by -0.21 eV in r²SCAN, and the segregation energies count from there. PBEsol and RPBE take r²SCAN's change. Whether the guest would dissolve or precipitate isn't tested.", "known_errors": "In our tests on 6 cases in conducting compounds, twice the area moved the lowest segregation energy by 0.03 eV on average (3% of the mean size, and at most 0.05 eV), and the change in the work of separation by 0.02 eV on average (2% of the mean size, and at most 0.03 eV). Harder searches on other potentials found a form over 0.05 eV lower, in the bulk or at the boundary, in 1 of 20 random cases, and on the faces in 1 of 20. The wider cells were of NiAl, RuAl and TiN, the searches were in those, ZrN and TaN, and neither had a silicide or an antisite. An added guest in a conducting compound has many forms. Perfect IrAl is barely stable against vacancies, and in r²SCAN slightly unstable. ", "lab_check": "Too few measurements could be compared to pass or fail our segregation energies in conducting compounds. Against the only one, a loosely measured free energy in NiAl, r²SCAN bound the guest too strongly, by 438% of the measured size.", "clean_boundary": {"method": "r²SCAN", "crystal": "CsCl type", "sigma": 5, "disorientation_deg": 36.87, "energy_J_m2": 1.369, "excess_volume_A": 0.5, "work_of_separation_J_m2": 3.67, "roomiest_hole_radius_A": 2.25, "roomiest_hole_radius_in_the_bulk_A": 1.67, "repeat_in_coincidence_cells": 1, "found_by": "A search of 1,011 trials on interatomic potentials, ranked by the learned PET-MAD, varied the grains' slide, the boundary's number of atoms and its repeat, at the crystal's composition. r²SCAN relaxed the lowest candidates, and this is the lowest of those that ended soundly, or the simplest that ties with it."}, "in_the_perfect_crystal": [{"form": "interstitial", "r²SCAN": {"nearest_site_of_the_clean_cell_A": 1.54, "guest_to_neighbours_A": {"Al": [1.78, 1.78], "Ir": [2.22, 2.22, 2.57, 2.57]}, "guest_Voronoi_volume_A3": 9.9, "largest_move_of_the_host_A": 0.35, "guest_Bader_charge_e": -0.99}}], "at_the_boundary": [{"form": "interstitial, on the plane", "such_places_per_nm2": 3.53, "r²SCAN": {"nearest_site_of_the_clean_cell_A": 1.68, "guest_to_neighbours_A": {"Al": [1.8, 1.8, 1.95]}, "guest_Voronoi_volume_A3": 11.9, "largest_move_of_the_host_A": 0.19, "guest_Bader_charge_e": -1.06, "segregation_energy_eV": -3.85}}, {"form": "interstitial, 1.1 Å from the plane", "such_places_per_nm2": 7.06, "r²SCAN": {"nearest_site_of_the_clean_cell_A": 1.67, "guest_to_neighbours_A": {"Al": [1.92, 1.92], "Ir": [2.12, 2.13]}, "guest_Voronoi_volume_A3": 12.3, "largest_move_of_the_host_A": 0.51, "guest_Bader_charge_e": -0.92, "segregation_energy_eV": -2.41}}], "lowest_form": {"segregation_energy_eV": {"r²SCAN": -3.85, "PBEsol": -3.66, "RPBE": -3.44}, "agreement": "The methods agree on the sign. In r²SCAN, PBEsol and RPBE the boundary binds the guest. They span 0.41 eV, or 11% of the largest."}, "cohesion": {"method": "The cell is parted at the weakest cut that was found for the clean boundary (others may be as weak) by 13 Å of vacuum, with a dipole correction, and relaxed. The change in the work of separation is the guest's energy on the faces less that in its lowest form at the boundary (Rice and Wang's measure), so a positive one strengthens it and a negative one embrittles it. This is ideal brittle parting, with no plasticity, and it matters only as far as the guest gathers there. r²SCAN relaxed 2 of the potential's forms on the faces.", "lab_check": "Too few measurements could be compared to pass or fail our changes to cohesion in conducting compounds. r²SCAN had the right sign for 0 of 2 guests that mechanical tests find to strengthen NiAl's boundaries, or for 2 of 2 with the guest left where the cut finds it. No other compound was checked.", "with_the_guest_in_its_lowest_form_on_or_just_under_either_face": {"form": "added, 1.8 Å beyond the outermost plane of a face that ends in Al", "r²SCAN": {"guest_to_neighbours_A": {"Al": [1.66]}, "largest_move_of_the_host_A": 0.19, "guest_Bader_charge_e": -0.91, "change_in_work_function_eV": 0.84, "segregation_energy_eV": -6.35}, "change_in_work_of_separation_eV_per_guest": {"r²SCAN": -2.5, "PBEsol": -2.49, "RPBE": -2.77}, "at_this_coverage": {"r²SCAN": {"J_m2": -0.47, "percent_of_the_clean_work": -12.8}}, "agreement": "The methods agree on the sign. In r²SCAN, PBEsol and RPBE it lowers the work of separation of the boundary. They span 0.28 eV, or 10% of the largest."}, "with_the_guest_left_where_that_cut_finds_it": "the same form"}, "structure": {"about": "The lowest form at the boundary, relaxed in r²SCAN, in Å, from the guest outwards. The boundary is normal to z.", "cell": [[8.981, 0.0, 0.0], [0.0, 9.467, 0.0], [0.0, 0.0, 25.613]], "atoms": "F 0.00 0.00 0.00; Al -0.01 1.18 -1.36; Al -0.01 1.18 1.36; Al -0.01 -1.95 -0.01; Ir 1.55 -0.85 2.20; Ir 1.55 -0.86 -2.20; Ir -1.57 -0.85 2.20; Ir -1.57 -0.85 -2.20; Ir 1.50 2.92 0.00; Ir -1.52 2.92 0.00; Al 2.98 1.08 -1.30; Al 2.98 1.08 1.30; Al -2.99 1.08 -1.30; Al -3.00 1.08 1.30; Al 2.99 -1.73 0.00; Al -3.00 -1.72 0.00; Al -0.01 0.07 4.01; Al -0.01 0.06 -4.01; Ir 1.50 2.04 -3.11; Ir 1.50 2.04 3.11; Ir -1.52 2.04 -3.11; Ir -1.52 2.04 3.11; Ir 1.50 -3.60 1.30; Ir 1.50 -3.61 -1.30; Ir -1.52 -3.60 1.30; Al -0.01 -2.73 3.09; Ir -1.52 -3.61 -1.31; Al -0.01 -2.73 -3.10; Al -0.01 3.94 -1.97; Al -0.01 3.95 1.97; Al 3.00 0.08 4.02; Ir 4.48 -0.82 2.11; Al 3.00 0.07 -4.03; Ir 4.48 -0.83 -2.11; Al -3.02 0.08 4.02; Al -3.02 0.07 -4.03; Al 3.00 -2.75 3.11; Al 3.00 -2.75 -3.11; Al -3.02 -2.74 3.11; Al -3.02 -2.75 -3.11; Ir 4.48 2.83 0.00; Al 2.99 3.92 -1.97; Al 2.99 3.92 1.96; Al -3.01 3.92 -1.97; Al -3.01 3.92 1.96; Ir 1.49 -1.82 5.03; Ir 1.48 -1.82 -5.04; Ir -1.50 -1.82 5.03; Ir -1.50 -1.82 -5.03; Al -0.01 2.95 5.00; Al -0.01 2.94 -5.00; Ir 4.48 2.04 -3.09; Ir 4.48 2.04 3.09; Ir 4.48 -3.60 1.29; Ir 4.48 -3.61 -1.29; Ir 1.49 1.03 5.92; Ir 1.49 1.02 -5.92; Ir -1.51 1.03 5.92; Ir -1.50 1.02 -5.92; Ir 1.49 -4.65 4.06; Ir -1.51 -4.65 4.06; Ir 1.49 -4.66 -4.06; Ir -1.51 -4.66 -4.06; Al 2.99 2.95 5.00; Al 2.99 2.94 -5.00; Al -3.01 2.95 5.00; Al -3.01 2.94 -5.00; Al -0.01 -0.88 6.90; Al -0.01 -0.88 -6.91; Ir 4.48 -1.81 5.02; Ir 4.48 -1.81 -5.02; Al -0.01 -3.72 5.93; Al -0.01 -3.73 -5.93; Ir 4.48 1.03 5.92; Ir 4.48 1.02 -5.92; Al 2.98 -0.87 6.90; Al 2.98 -0.88 -6.91; Al -3.00 -0.87 6.90; Al -3.00 -0.88 -6.91; Al 2.98 -3.72 5.93; Al 2.98 -3.73 -5.93; Al -3.00 -3.72 5.93; Al -3.00 -3.73 -5.93; Ir 4.48 -4.65 4.06; Ir 4.48 -4.66 -4.06; Ir 1.49 3.84 6.91; Ir 1.49 3.84 -6.92; Ir -1.51 3.84 6.91; Ir -1.51 3.84 -6.92; Al -0.01 1.92 7.83; Al -0.01 1.92 -7.83; Ir 1.49 -2.79 7.83; Ir -1.51 -2.79 7.83; Ir 1.49 -2.80 -7.83; Ir -1.51 -2.80 -7.83; Al 2.98 1.92 7.83; Al 2.98 1.92 -7.83; Al -3.00 1.92 7.83; Al -3.00 1.92 -7.83; Ir 1.49 0.06 8.76; Ir -1.51 0.06 8.76; Ir 1.49 0.06 -8.77; Ir -1.51 0.06 -8.77; Ir 4.48 3.84 6.91; Ir 4.48 3.84 -6.92; Ir 4.48 -2.79 7.82; Ir 4.48 -2.79 -7.83; Ir 4.48 0.06 8.76; Ir 4.48 0.06 -8.77; Al -0.01 -1.86 9.73; Al -0.01 -1.86 -9.73; Al -0.01 -4.67 8.82; Al -0.01 -4.67 -8.82; Ir 1.49 2.83 9.73; Ir -1.51 2.83 9.73; Ir 1.49 2.83 -9.73; Ir -1.51 2.83 -9.73; Al 2.98 -1.86 9.73; Al 2.98 -1.86 -9.73; Al -3.01 -1.86 9.73; Al -3.01 -1.86 -9.73; Al 2.98 -4.67 8.82; Al 2.98 -4.67 -8.82; Al -3.00 -4.67 8.82; Al -3.00 -4.67 -8.82; Al -0.01 0.94 10.85; Al -0.01 0.94 -10.85; Ir 4.48 2.83 9.73; Ir 4.48 2.83 -9.73; Al 2.98 0.94 10.85; Al 2.98 0.94 -10.85; Al -3.00 0.94 10.85; Al -3.00 0.94 -10.85; Ir 1.49 -3.77 10.72; Ir -1.51 -3.77 10.72; Ir 1.49 -3.77 -10.72; Ir -1.51 -3.77 -10.72; Ir 1.49 -0.99 11.51; Ir -1.51 -0.99 11.51; Ir 1.49 -0.99 -11.52; Ir -1.51 -0.99 -11.52; Al -0.01 3.79 11.50; Al -0.01 3.79 -11.51; Ir 4.48 -3.77 10.72; Ir 4.48 -3.77 -10.72; Ir 4.48 -0.99 11.51; Ir 4.48 -0.99 -11.52; Al 2.98 3.79 11.50; Al 2.98 3.79 -11.51; Al -3.00 3.79 11.50; Al -3.00 3.79 -11.51; Ir 1.49 2.05 12.80; Ir -1.51 2.05 12.80; Al -0.01 -2.85 12.80; Al 2.98 -2.85 12.80; Al -3.00 -2.85 12.80; Ir 4.48 2.05 12.80"}, "run_times": ["relaxations with the learned potential PET-MAD, which propose the guest's sites, 3 runs (128 to 156 atoms): 137 to 267 s each on 16 vCPUs (AMD EPYC, Intel Xeon).", "r²SCAN relaxation, 17 runs (128 to 157 atoms): 102 to 1,028 s each on 8 vCPUs (AMD EPYC, Intel Xeon).", "r²SCAN single point, with a search for lower electronic states, in the DFT code, 4 runs (128 to 157 atoms): 34 to 74 s each on one H200.", "r²SCAN single point, with a search for lower electronic states, in the DFT code, 4 runs (128 to 157 atoms): 322 to 1,089 s each on 16 vCPUs (AMD EPYC).", "PBEsol stresses of the perfect crystal, for its lattice, in the DFT code (2 atoms): 8 s on 16 vCPUs (AMD EPYC).", "PBEsol single point, with a search for lower electronic states, in the DFT code, 3 runs (128 to 157 atoms): 127 to 478 s each on 16 vCPUs (AMD EPYC).", "RPBE stresses of the perfect crystal, for its lattice, in the DFT code (2 atoms): 8 s on 16 vCPUs (AMD EPYC).", "RPBE single point, with a search for lower electronic states, in the DFT code, 2 runs (129 to 157 atoms): 150 to 579 s each on 16 vCPUs (AMD EPYC).", "RPBE single point, with a search for lower electronic states, in the DFT code, 4 runs (128 to 157 atoms): 22 to 40 s each on one H200.", "PBEsol single point, with a search for lower electronic states, in the DFT code, 3 runs (156 to 157 atoms): 30 to 47 s each on one H200.", "r²SCAN relaxation, 4 runs (156 to 157 atoms): 204 to 414 s each on 16 vCPUs (AMD EPYC).", "PBEsol single point, with a search for lower electronic states, in the DFT code, in which at least one calculation stopped for want of memory (157 atoms): 806 s on 16 vCPUs (AMD EPYC).", "RPBE single point, with a search for lower electronic states, in the DFT code, in which at least one calculation stopped for want of memory (157 atoms): 918 s on 16 vCPUs (AMD EPYC).", "r²SCAN single point, with a search for lower electronic states, in the DFT code, 3 runs (129 to 433 atoms): 47 to 105 s each on one H100.", "r²SCAN relaxation (433 atoms): 24 s on one H100."]}